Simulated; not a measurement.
{"formula": "DyV6Sn6", "space_group": "P6/mmm", "property": "plasma frequency and Fermi velocity", "method": {"name": "r²SCAN", "program": "Our DFT code and BoltzTraP2 26.3.1", "known_error": "In our tests on 28 metals, its plasma frequencies missed the measured ones by 13% in the median and were mostly too high, most of all in the magnets Fe and FeSn, at 1.7 and 2.6 times the measured."}, "notes": ["BoltzTraP2 interpolated the bands from 198 irreducible k-points. The sums over the Fermi surface are at 300 K, without spin–orbit coupling. The plasma frequency is Drude's, unscreened. All electrons are taken to have one mean free path λ, which isn't calculated. Correlations that make electrons heavier are left out.", "The remaining notes are on the crystal's structure and ground state.", "Dy is calculated as trivalent, with its 4f electrons held in the core, so their moment and levels are left out. Its PAW file is pslibrary's, regenerated with an added f projector that was set by agreement with VASP.", "r²SCAN puts grey tin, the reference for Sn, about 0.1 eV per atom too far below white tin, the metal (against the real difference in Mehl et al., arXiv:2010.07168). So a metal's formation energy can be about 0.1 eV too high for each Sn atom, as our fit to measured intermetallics also finds, with a wide scatter. That changes its energy above the hull only where elemental Sn is a competing phase.", "The ground state's values with spin–orbit coupling are our DFT code's without it, plus the changes that VASP finds in r²SCAN, since our DFT code can't add it with our PAW files that hold 4f electrons in the core."], "structure": {"cell": {"a": 5.473, "c": 9.216}, "sites": [["Dy", "1a", 0, 0, 0], ["V", "6i", 0.5, 0, 0.2485], ["Sn", "2c", "1/3", "2/3", 0], ["Sn", "2d", "1/3", "2/3", 0.5], ["Sn", "2e", 0, 0, 0.3292]], "relaxed_in": "r²SCAN", "starting_structure": "a calculated one from the Open Quantum Materials Database"}, "values": {"plasma_frequency_eV": 1.91, "rms_fermi_velocity_1e5_m_per_s": 3.05, "resistivity_times_mean_free_path_1e-16_ohm_m2": 44.3, "lowest_plasma_frequency_eV": 1.63, "highest_plasma_frequency_eV": 2.04, "resistivity_times_mean_free_path_along_best_axis_1e-16_ohm_m2": 39.9, "resistivity_times_mean_free_path_along_worst_axis_1e-16_ohm_m2": 57.0}, "ground_state": {"method": "r²SCAN", "program": "our DFT code", "energy_above_hull_meV_per_atom": 5, "magnetic_order_without_4f_moments": "none"}, "notes_on_the_results": {"notes": ["The plasma frequency is 2.04 eV in the ab plane and 1.63 along c, with a root mean square of 1.91. On their own k-mesh, these sums have 0.28 states per eV and atom at the Fermi level.", "The resistivity times λ is 39.9 × 10⁻¹⁶ Ω m² in the ab plane and 57.0 along c, with a harmonic mean of 44.3."]}, "run_times": {"this_property": ["Our DFT code, r²SCAN single point with band energies (13 atoms, 245 k-points, bands at 36 k-points): 22 s on 4 vCPUs (AMD EPYC).", "Our DFT code, r²SCAN single point with band energies, 4 runs (13 atoms, 245 k-points): from 8 s (bands at 76 k-points) to 24 s (bands at 320 k-points) on 16 vCPUs (AMD EPYC), summing to 65 s.", "BoltzTraP2, band interpolation and Boltzmann transport, 3 runs (13 atoms, 9 bands): from 2 s (36 irreducible k-points) to 3 s (198 irreducible k-points) on 4 vCPUs (Intel Xeon), summing to 7 s.", "Together these used 19 vCPU-minutes."]}}